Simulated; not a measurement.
{"formula": "MgZr2Zn6", "space_group": "P6/mmm", "property": "electric field gradients and quadrupole couplings", "method": {"name": "r²SCAN", "program": "dft", "known_error": "In our tests on 74 crystals, none a known magnet or with a U, 83 quadrupole couplings lay typically 10% from the measured ones, but small ones can be far off, and in four salts with nearly degenerate d orbitals Fe's Mössbauer splittings were mostly 1.6 to 3 times too large."}, "notes": ["The gradients are for atoms at rest. Vzz is the tensor's principal value of largest size. A coupling is the size of eQVzz/h, for the isotope's tabulated quadrupole moment Q (Stone, IAEA, INDC(NDS)-0833, 2021).", "The gradients are those of the magnetic state, whose order, uneven filling of the orbitals or slight distortion can give a site a gradient or an asymmetry that the structure's symmetry forbids. Where it makes a site's atoms differ, the largest is given. An NQR line leaves out the hyperfine field of that order, which would split it."], "caution": "Some of these results are doubtful; see the notes after them.", "values": {"sites": {"Mg": {"Vzz_1e21_V_per_m2": -0.7, "asymmetry": 0.0, "isotope": "25Mg", "quadrupole_coupling_size_MHz": 3.39, "highest_NQR_line_MHz": 1.02}, "Zr": {"Vzz_1e21_V_per_m2": -9.23, "asymmetry": 0.0, "isotope": "91Zr", "quadrupole_coupling_size_MHz": 39.3, "highest_NQR_line_MHz": 11.8}, "Zn": {"Vzz_1e21_V_per_m2": -6.62, "asymmetry": 0.48, "Vzz_axis": "at right angles to c", "isotope": "67Zn", "quadrupole_coupling_size_MHz": 19.5, "highest_NQR_line_MHz": 5.62}}}, "structure": {"cell": {"a": 7.484, "c": 3.138}, "sites": [["Mg", "1a", 0, 0, 0], ["Zr", "2c", "1/3", "2/3", 0], ["Zn", "6k", 0.3337, 0, 0.5]], "relaxed_in": "r²SCAN", "starting_structure": "a calculated one from the Alexandria database"}, "ground_state": {"method": "r²SCAN", "program": "dft", "energy_above_hull_meV_per_atom": 54, "magnetic_order": "antiferromagnetic"}, "notes_on_the_results": {"notes": ["At Mg and Zr, a coarser mesh of k-points may change the gradient by up to a quarter, or by 0.04 × 10²¹ V/m² where it is small.", "The remaining notes are on the crystal's structure and ground state.", "Only some starts reach its moments, and DFT often gives such a metal moments that the real one lacks, so this one's may not be real."]}, "run_times": {"this_property": ["r²SCAN single point with electric field gradients, 2 runs (9 atoms, spin-polarised): 65 s (1,620 k-points) and 86 s (3,146 k-points) on 16 vCPUs (AMD EPYC)."]}}